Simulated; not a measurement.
{"material": "amorphous Ti₀.₈Ta₀.₂O₂.₁ on Si", "family": "amorphous insulators on silicon, germanium and other cubic channels", "design": {"channel": "Si", "host": "Ti", "guest": "Ta", "share": 0.2, "nitrogen": 0}, "what": "band alignment of amorphous Ti₀.₈Ta₀.₂O₂.₁ and Si(001), as the mean of 10 stacks", "method": "A stack is periodic, with two abrupt interfaces on Si(001), and has no native oxide, interlayer or hydrogen. No fixed charge is added. The insulator has just enough extra anions to take the electrons of the faces' cut bonds. The insulator was melted and quenched between the faces by the learned potential PET-MAD, with every mass set to 25 u, under restraints that keep the channel whole, its back bonds free of anions, the anions apart and the film unpolarised. Then r²SCAN relaxed it for up to about eight steps at one k-point, with the channel's inner planes held, and lined up the two sides by the potentials at their atoms. The insulator's edges are medians over 6 cells of the glass alone, which PET-MAD quenched and r²SCAN relaxed. They are from PBE0 with 1/ε∞ of exact exchange, in one snapshot of PET-MAD's zero-point and 300 K vibrations. The channel's edges are HSE06's at r²SCAN's lattice, with the valence edge raised as spin–orbit coupling raises r²SCAN's. The code is our DFT code, but for the channel's lattice and spin–orbit shift and the glass's ε∞, which are VASP's. VASP is version 6.6.1, in our patched build r9 for the channel, and our patched build r10 for the permittivity. Stacks and cells of the glass are tested by their structures, with limits of our own, and those that fail are left out of the means. A stack fails if no chain of bonds leads through its insulator, if it holds a molecule of N₂, or if it partly crystallised. A cell of the glass fails for either of the last two reasons, and also counts as partly crystallised if neighbouring cations' bond-order vectors q₆ overlap by over 0.5 on average. One with a bond between two anions is also run in r²SCAN on 2×2×2 k-points, and fails unless it has a gap of at least 0.5 eV there. Any that fail several tests are counted under only one. The method's own check against measurements was made without these tests. In 5 of the 6 cells of the glass that count, the conduction edge passes over a different number of empty levels in the snapshot than at rest, so its shift with the vibrations is partly a change of level. PET-MAD gives forces in two ways, as the gradient of its energy and by a quicker direct prediction, which needn't agree with it. The glass alone was quenched with the gradient. The stacks, and the glasses in the method's own check against measurements, were quenched with the direct forces. On average, the middles of the stacks' films are 101% as dense as the glass. The optical permittivity is from r²SCAN in VASP.", "check_against_measurements": {"summary": "This method failed its check, against internal photoemission from one group on 12 channels and photoemission from seven groups on silicon. Between channels, a change in the insulator's conduction edge over the channel's valence edge was 0.68 eV off (root mean square), where 0.5 was allowed and predicting no change gives 0.70. A change of insulator was 0.69 eV off for electrons, against 0.64, and 0.87 for holes, against 0.92. Without silica, both were about twice as far off as predicting no change. Against internal photoemission, the conduction edges of insulators other than silica lay 0.5 eV too low on silicon, on average, and 0.5 eV too high on germanium. Barriers for holes were 0.7 eV too high on average, and Al₂O₃'s and HfO₂'s on silicon 0.9 to 2.3 eV too high. Nine of the alloy channels weren't compared, SiGe among them. The channel's gap, which the barrier for electrons subtracts, is unchecked, as are the density, the permittivity and the bonds.", "properties": {}}, "caveats": ["The potential feels no long-range field, and it sets where the ions near the interface end up, and so the interface's dipole. Melting eight pairs again in r²SCAN moved their mean barriers by up to 0.7 eV, and the standard errors leave that out.", "A stack has a gap if r²SCAN gives it over 0.3 eV at its one k-point. The others are averaged in, and the mean is unsound if they are the majority.", "By our own rule, a cell is partly crystallised if its cations' strongest Bragg peak is over half a perfect crystal's. Glassy ones have 0.15 to 0.4 of it, and some lie between.", "The hybrid's gaps of these glasses can miss those of real films by about 2 eV either way. Silica's is 9.9 eV against a measured 8.9 (Afanas'ev and Stesmans, 2000)."], "against_photoemission": "This very pair wasn't compared. In the check's TiO₂ on Si, the barrier for holes is 1.13 eV above one group's measured value. This design may miss by another amount.", "percent_of_stacks_with_a_gap": 50.0, "channel_gap_ev": 1.117, "values": {"electron_barrier_ev": 0.443, "hole_barrier_ev": 3.553, "insulator_gap_ev": 5.113, "density_g_cm3": 3.971, "optical_permittivity": 4.258}, "standard_errors_of_sampling": {"electron_barrier_ev": 0.101, "hole_barrier_ev": 0.097, "insulator_gap_ev": 0.08, "density_g_cm3": 0.062, "optical_permittivity": 0.055}, "standard_deviation_between_stacks_ev": 0.28, "with_the_glass_edges_from": {"r2scan": {"electron_barrier_ev": -0.348, "hole_barrier_ev": 2.732}, "hse06": {"electron_barrier_ev": 0.126, "hole_barrier_ev": 3.384}, "dielectric_dependent_pbe0_at_rest": {"electron_barrier_ev": 0.436, "hole_barrier_ev": 3.695}}, "tests_of_the_structures": {"stacks": {"calculated": 10, "passed": 10}, "cells_of_the_glass": {"calculated": 6, "passed": 6}}, "definitions": "The barrier for holes is the channel's valence edge less the insulator's, and that for electrons is the insulator's conduction edge less the channel's. By our own rule, the glass's valence edge passes over one filled level for every 20 anions, which in oxides usually puts it 0.2 to 0.7 eV under the highest, and with nitrogen can put it further. Its conduction edge passes over up to as many empty levels that are spread over fewer than ten atoms.", "run_times": ["r²SCAN and HSE06 on the channel's crystal in our DFT code (8 atoms): 26 s on 16 vCPUs (Intel Xeon).", "melt and quench of the insulator on the channel with PET-MAD, 10 runs (228 atoms): 620 to 2,081 s each on 16 vCPUs (AMD EPYC, Intel Xeon).", "r²SCAN relaxation of the stack in our DFT code, 10 runs (228 atoms): 152 to 495 s each on 16 vCPUs (AMD EPYC, Intel Xeon).", "melt, quench and vibrations of the glass with PET-MAD, on its energy's gradient, 6 runs (93 atoms): 1,934 to 2,154 s each on 4 vCPUs (Intel Xeon).", "r²SCAN relaxation of the glass in our DFT code, 6 runs (93 atoms): 143 to 444 s each on 16 vCPUs (AMD EPYC, Intel Xeon).", "levels of the glass in our DFT code, once with HSE06 and twice with dielectric-dependent PBE0, 6 runs (93 atoms): 207 to 388 s each on 16 vCPUs (AMD EPYC, Intel Xeon)."]}